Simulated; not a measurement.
{"material": "amorphous Si₇₀Al₁₅Sr₁₅ oxide", "nominal_atomic_percent": {"Al": 5.41, "O": 63.96, "Si": 25.23, "Sr": 5.41}, "how_its_cells_were_made": "The learned potential PET-MAD-S 1.6 cooled 6 melts of about 99 atoms (starting temperature 3900 to 4500 K) at 85 to 99 K/ps, with its pressure corrected to DFT's, to 45% of their starting temperature, and then to 300 K in a few ps. VASP, in r²SCAN+rVV10 without spin, then relaxed each glass's atoms and volume at 0 K. Springs kept the hot anions from pairing. So fast a quench leaves more disorder than a real glass has, and the composition may really crystallise or unmix.", "cell": "Number 3 of 6. One cell's values scatter about the glass's.", "atoms_in_the_cell": {"Al": 6, "O": 64, "Si": 25, "Sr": 5}, "structure": {"method": "A learned potential's quench, last relaxed in r²SCAN+rVV10 by our DFT code.", "cubic_cell_side_angstrom": 11.383, "positions_angstrom": {"Al": [[2.86, 1.19, 4.73], [1.05, 6.49, 5.45], [7.49, 0.24, 2.28], [4.53, 10.59, 9.23], [8.01, 10.17, 5.13], [8.54, 4.12, 6.23]], "O": [[3.71, 1.01, 6.24], [0.04, 5.83, 6.66], [4.68, 3.07, 1.83], [1.64, 1.58, 7.97], [1.23, 7.04, 1.97], [8.92, 8.62, 4.91], [6.0, 5.95, 0.07], [7.01, 2.92, 0.58], [6.64, 1.61, 2.82], [7.2, 8.14, 7.07], [8.92, 0.66, 1.23], [2.21, 7.54, 6.13], [10.02, 1.08, 4.84], [7.3, 1.62, 9.52], [4.17, 0.86, 8.77], [3.4, 7.6, 8.56], [9.71, 2.81, 2.6], [9.61, 4.21, 7.6], [5.11, 8.38, 0.36], [6.51, 10.4, 1.49], [2.13, 3.55, 2.27], [11.21, 1.93, 0.66], [3.9, 5.61, 6.96], [9.16, 6.7, 8.03], [10.98, 0.95, 9.67], [1.26, 0.68, 4.96], [10.9, 8.54, 6.64], [0.52, 3.34, 9.97], [10.02, 7.6, 1.76], [1.94, 5.46, 4.36], [7.26, 4.27, 9.8], [10.79, 5.26, 2.73], [0.92, 8.39, 8.84], [6.65, 4.26, 3.02], [11.27, 7.4, 4.26], [2.2, 7.83, 10.99], [8.43, 11.24, 6.5], [5.86, 7.06, 2.52], [10.4, 1.55, 7.31], [9.91, 9.34, 9.09], [7.33, 5.45, 6.52], [7.74, 8.84, 11.29], [11.19, 0.52, 2.68], [3.07, 3.05, 4.39], [5.88, 10.48, 10.32], [2.17, 4.94, 8.8], [3.33, 1.02, 3.04], [3.64, 6.33, 1.2], [11.09, 5.71, 9.32], [8.1, 2.41, 6.25], [1.41, 5.41, 11.33], [6.68, 6.57, 8.95], [11.12, 10.03, 4.48], [0.38, 10.71, 7.73], [8.21, 10.7, 3.53], [0.31, 3.39, 4.24], [9.31, 2.9, 10.57], [5.35, 10.02, 7.77], [6.32, 9.85, 5.37], [3.0, 9.93, 9.63], [9.28, 4.44, 4.71], [4.71, 4.86, 9.42], [3.76, 3.13, 7.66], [4.78, 7.88, 6.24]], "Si": [[10.28, 3.96, 3.59], [3.64, 4.62, 8.24], [11.13, 6.84, 2.6], [1.75, 3.97, 3.83], [2.39, 8.48, 9.52], [11.29, 0.24, 4.26], [9.25, 1.25, 6.23], [6.27, 9.52, 0.16], [10.37, 5.58, 7.82], [6.13, 5.4, 9.94], [5.17, 6.92, 1.1], [3.5, 7.21, 6.99], [3.23, 1.58, 7.69], [0.99, 4.86, 9.88], [5.88, 9.01, 6.65], [10.2, 1.47, 1.83], [10.51, 8.69, 5.1], [11.15, 9.25, 8.1], [7.67, 2.85, 10.48], [7.58, 6.67, 7.6], [10.81, 2.33, 10.55], [6.35, 3.01, 2.1], [0.21, 0.86, 8.14], [2.15, 6.65, 0.7], [3.42, 2.57, 2.63]], "Sr": [[7.89, 8.44, 2.54], [8.58, 11.03, 10.2], [6.27, 1.08, 7.33], [5.53, 5.66, 4.43], [9.53, 7.46, 10.58]]}}, "density": {"method": "The volume that VASP's r²SCAN+rVV10 gave after the learned potential's quench.", "known_error": "It was 4% from the measured density (root mean square) in 45 oxide glasses and dense films.", "g_per_cm3": 2.62}, "thermal_conductivity": {"method": "Calculated by the harmonic theory of Allen and Feldman, in r²SCAN+rVV10 without spin, by our plane-wave PAW DFT code. That relaxed the cell's atoms again at its volume, to 0.003 eV/Å, and found its force constants by perturbation theory, at 500 eV and Γ. They were interpolated to 4×4×4 wavevectors, with the long-ranged forces of the Born charges. A mode's diffusivity sums its couplings to the others by the heat flux, and we gave that sum's delta function a Gaussian's standard deviation of 1.4 meV, which is four spacings of the lower half of the modes. The modes have Bose–Einstein statistics, and the structure is frozen at every temperature. Anharmonicity, the long free paths of sound waves, any electrons' heat and a film's interfaces are left out.", "known_error": "It usually reads low, and it failed its check on films. For about 55 bulk oxide glasses at room temperature, it gave a median 0.8 of the measured value, and 0.65 to 1.1 for eight in ten. About a quarter of those were measured as diffusivities, which we multiplied by our own heat capacities. For 19 oxide and nitride films the median was 0.8 too, but that range was 0.5 to 1.6, and it predicted the changes between one laboratory's films no better than assuming none. In–Zn and In–Ga–Zn oxides read 0.45 to 0.75, and no oxide of Hf or Zr could be checked. Other temperatures are nearly unchecked, and the cold values can be much lower still, as Si₃N₄'s was at 100 K.", "at_300_k_w_per_m_k": 0.814, "along_x_y_and_z_at_300_k_w_per_m_k": [0.891, 0.813, 0.739], "by_temperature_w_per_m_k": {"100 K": 0.412, "150 K": 0.569, "200 K": 0.678, "250 K": 0.756, "300 K": 0.814, "400 K": 0.894, "500 K": 0.943, "600 K": 0.975}}, "dielectric_response": {"method": "Perturbation theory in r²SCAN+rVV10 by our DFT code, on a shifted 2×2×2 mesh, with the ions' part from the harmonic modes at Γ. One soft mode can dominate that part in a cell.", "known_error": "These weren't themselves checked against measurements. In 356 oxide cells both constants were a median 2% above those of a method in VASP, whose static constant erred by about 25% against measured oxides. That one was 1.6 to 1.8 times too high for five of nine films with much La or Zr, and only 0.4 to 0.6 of the four highest measured constants, those of Nb₂O₅, SrTa₂O₆, LaLuO₃ and a bismuth borate.", "electronic_dielectric_constant": 2.31, "static_dielectric_constant": 5.92, "mean_born_charges_e": {"Al": 2.61, "O": -1.67, "Si": 3.16, "Sr": 2.38}}, "run_times": ["r²SCAN+rVV10 relaxation, perturbation theory with a field and Allen–Feldman sums in our DFT code (100 atoms): 454 s on 16 vCPUs (AMD EPYC)."]}